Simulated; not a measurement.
{"material": "Sn(100) on Si₃N₄(10−10) (α-silicon nitride structure)", "family": "metal films on covalent crystals", "design": {"metal": "Sn(100)", "substrate": "alpha-Si3N4(10-10)"}, "interface": "Sn(100) on Si₃N₄(10−10) (α-silicon nitride structure)", "metal_structure": "β-tin", "model": "A clean film on a clean face, at 0 K. It is strained to a common cell with at least six of its atoms to a layer, and never to a smaller one or a multiple of that, even where the two lattices match, so it usually meets the face at many different sites. The work of adhesion is the work to part them, or twice the metal's surface energy if that is less. The contact angle follows from it by the Young–Dupré equation.", "method": "r²SCAN+rVV10 with PAW, in the DFT code. The learned potential PET-MAD searched for the face's reconstruction and the film's placing, and DFT relaxed the lowest that it found, with the ceramic's lower half held and the film's outer layers rigid. There is no dipole correction. The search had left different reconstructions on the slab's top and its underside, and the film was laid on each. The first is the top's, and the second is the underside's, copied to the top. The work is counted from the more stable interface, which is the first, to the lower of the two bare slabs and of the two free films. The structures, the distances and the work before the sides relax are that interface's. The ceramic's surface energy is that of a slab with the lower of those two reconstructions on both sides, by r²SCAN+rVV10, with its own PAW datasets and a smooth cutoff centred on 510 eV. Each material's crystal, the ceramic's surface energy and the metal's were calculated once beforehand, and aren't among this design's timed runs. The crystals are from the DFT code, and a surface energy whose method isn't given above is from the DFT code.", "check_against_measurements": {"summary": "This method failed its check. The work of adhesion was compared with published wetting, mostly read at second hand. Nearly all is of liquid drops, whose works were divided by 0.78, the median ratio of the liquids' measured tensions to the calculated surface energies. On 27 pairs, changes were 0.65 J/m² off, where 0.45 was allowed and predicting none gives 0.61, and the values were 0.7 J/m² too high on average, perhaps because the measured faces were oxidised. Changes of metal on one crystal were 0.44 off, against 0.70, and changes of crystal 0.92, against 0.36. The angle was not scored, and the height and the barrier are unchecked. Only six of the listed crystals were compared, and no film of Sb, Bi or a compound.", "properties": {}}, "caution": "Some of these results are doubtful; see the notes after them.", "work_of_adhesion_J_per_m2": null, "work_to_part_J_per_m2": 1.36, "work_to_part_before_sides_relax_J_per_m2": 2.97, "work_to_part_by_PET_MAD_J_per_m2": null, "given_back_as_sides_relax_J_per_m2": null, "contact_angle_degrees": null, "metal_surface_energy_J_per_m2": 0.59, "ceramic_surface_energy_mean_of_both_faces_J_per_m2": 2.9, "first_layer_above_highest_ceramic_atom_angstrom": 2.4, "first_layer_to_nearest_ceramic_atom": {"Sn–Si": {"least_angstrom": 2.65, "mean_angstrom": 3.36, "film_atoms": 10, "film_atoms_near_the_least": 4, "near_means_within_angstrom": 0.35}, "Sn–N": {"least_angstrom": 2.08, "mean_angstrom": 3.39, "film_atoms": 10, "film_atoms_near_the_least": 2, "near_means_within_angstrom": 0.35}}, "in_the_top_angstrom_of_a_cell_of_the_bare_face": "5 N and 3 Si, for the reconstruction under the film", "area_angstrom2": 86.9, "film_principal_strains": [-0.0184, -0.0431], "angle_as_laid_between_film_shortest_in_plane_bond_and_face_shortest_repeat_degrees": 15.4, "k_mesh": [5, 2, 1], "electron_barrier_with_HSE06_edges_eV": 3.95, "ceramic_HSE06_gap_on_its_mesh_eV": 6.14, "barrier_range_over_the_middle_atoms_eV": 0.54, "barrier_definition": "The bulk's HSE06 conduction edge, lined up on the electrostatic potential at the slab's middle atoms, less the slab's r²SCAN+rVV10 Fermi level. The range is the span of those atoms' line-ups. That span is between single sites of a thin, relaxed slab, and isn't the mean's error. In 173 test designs the innermost atoms alone moved the mean by at most about 0.25 eV.", "crystals": ["Si₃N₄ is indexed in P31c, with a = 7.742 Å, c = 5.614 Å, as DFT relaxed it. It started from the Materials Project's entry mp-2245, which PET-MAD relaxed first."], "structure_relaxed_by_PET_MAD": {"cell_angstrom": [[0.0, 5.614, 0.0], [-15.484, 0.0, 0.0], [0.0, 0.0, 35.025]], "elements": ["Si", "Si", "Si", "Si", "N", "N", "N", "N", "N", "N", "N", "N", "N", "N", "Si", "Si", "Si", "Si", "Si", "Si", "Si", "Si", "N", "N", "N", "N", "N", "N", "N", "N", "N", "N", "N", "N", "Si", "Si", "Si", "Si", "Si", "Si", "Si", "Si", "N", "N", "N", "N", "N", "N", "N", "N", "N", "N", "Si", "Si", "Si", "Si", "Si", "Si", "Si", "Si", "N", "N", "N", "N", "N", "N", "N", "N", "N", "N", "Si", "Si", "Si", "Si", "Si", "Si", "Si", "Si", "N", "N", "N", "N", "N", "N", "N", "N", "N", "N", "N", "N", "Si", "Si", "Si", "Si", "Si", "Si", "Si", "Si", "N", "N", "N", "N", "N", "N", "N", "N", "N", "N", "Si", "Si", "Si", "Si", "Sn", "Sn", "Sn", "Sn", "Sn", "Sn", "Sn", "Sn", "Sn", "Sn", "Sn", "Sn", "Sn", "Sn", "Sn", "Sn", "Sn", "Sn", "Sn", "Sn", "Sn", "Sn", "Sn", "Sn", "Sn", "Sn", "Sn", "Sn", "Sn", "Sn", "Sn", "Sn", "Sn", "Sn", "Sn", "Sn", "Sn", "Sn", "Sn", "Sn"], "positions_angstrom": [[-2.397, 2.64, 6.534], [-10.139, 2.64, 6.534], [-4.316, 4.49, 6.71], [-12.058, 4.49, 6.71], [-6.486, 2.674, 5.5], [-14.228, 2.674, 5.5], [-5.366, 0.078, 5.989], [-13.108, 0.078, 5.989], [-3.924, 2.968, 5.928], [-11.666, 2.968, 5.928], [-1.309, 1.409, 6.053], [-9.051, 1.409, 6.053], [-1.311, 3.94, 6.152], [-9.053, 3.94, 6.152], [-0.106, 2.694, 6.346], [-7.848, 2.694, 6.346], [-1.415, 5.501, 6.854], [-9.157, 5.501, 6.854], [-6.213, 0.022, 7.577], [-13.955, 0.022, 7.577], [-5.227, 1.82, 6.013], [-12.969, 1.82, 6.013], [-3.04, 5.444, 7.486], [-10.782, 5.444, 7.486], [-5.354, 4.26, 8.086], [-13.096, 4.26, 8.086], [-0.1, 5.583, 8.052], [-7.843, 5.583, 8.052], [-15.394, 2.735, 8.14], [-7.652, 2.735, 8.14], [-5.274, 1.491, 8.033], [-13.016, 1.491, 8.033], [-2.644, 2.432, 8.268], [-10.386, 2.432, 8.268], [-3.626, 1.061, 8.594], [-11.368, 1.061, 8.594], [-6.079, 2.876, 8.725], [-13.822, 2.876, 8.725], [-1.23, 2.677, 9.21], [-8.972, 2.677, 9.21], [-0.337, 5.523, 9.775], [-8.079, 5.523, 9.775], [-1.194, 1.302, 10.279], [-8.936, 1.302, 10.279], [-1.208, 4.09, 10.213], [-8.95, 4.09, 10.213], [-3.872, 0.802, 10.279], [-11.614, 0.802, 10.279], [-6.017, 2.644, 10.432], [-13.76, 2.644, 10.432], [-6.566, 5.425, 10.652], [-14.308, 5.425, 10.652], [-5.442, 1.1, 10.974], [-13.184, 1.1, 10.974], [-2.522, 1.1, 11.358], [-10.264, 1.1, 11.358], [-6.393, 3.907, 11.523], [-14.135, 3.907, 11.523], [-1.583, 3.879, 11.898], [-9.329, 3.881, 11.894], [-2.732, 2.612, 12.216], [-10.478, 2.616, 12.207], [-2.205, 5.409, 12.453], [-9.949, 5.412, 12.444], [-15.489, 3.575, 12.553], [-7.75, 3.575, 12.547], [-5.077, 1.313, 12.659], [-12.824, 1.32, 12.66], [-5.123, 4.111, 12.697], [-12.862, 4.128, 12.686], [-4.2, 2.733, 13.159], [-11.95, 2.747, 13.145], [-5.184, 5.541, 13.66], [-12.928, 5.55, 13.666], [-2.243, 5.524, 14.176], [-9.99, 5.56, 14.158], [-7.543, 3.91, 14.229], [-15.288, 3.899, 14.242], [-6.74, 5.453, 14.417], [-14.474, 5.441, 14.432], [-1.45, 4.096, 14.765], [-9.182, 4.145, 14.748], [-3.857, 5.558, 14.755], [-11.59, 5.59, 14.758], [-3.925, 2.743, 14.902], [-11.675, 2.804, 14.875], [-1.42, 1.307, 14.746], [-9.189, 1.362, 14.706], [-6.767, 2.639, 15.14], [-14.511, 2.651, 15.172], [-7.573, 1.11, 15.232], [-15.279, 1.09, 15.286], [-2.255, 2.698, 15.403], [-10.013, 2.763, 15.367], [-5.281, 2.739, 16.049], [-13.011, 2.832, 16.054], [-4.108, 5.526, 16.45], [-11.831, 5.615, 16.459], [-5.148, 1.225, 16.96], [-12.86, 1.322, 16.908], [-5.28, 4.291, 16.863], [-12.98, 4.369, 16.916], [0.026, 0.51, 16.934], [-7.77, 0.558, 16.876], [-2.083, 2.408, 17.092], [-9.829, 2.571, 17.056], [-2.699, 5.309, 17.351], [-10.444, 5.503, 17.433], [-1.51, 0.875, 17.63], [-9.244, 1.07, 17.63], [-6.303, 5.6, 17.528], [-13.944, 5.736, 17.631], [-2.507, 3.682, 18.66], [-4.562, 3.331, 20.764], [-8.382, 1.859, 20.095], [-12.491, 3.154, 20.485], [-15.564, 3.446, 20.549], [-3.795, 0.54, 21.242], [-7.057, -1.079, 19.829], [-10.162, -1.756, 18.672], [-13.552, 0.325, 20.258], [-16.532, 0.696, 20.24], [-1.728, 0.509, 23.596], [-5.229, 0.317, 23.788], [-7.962, -0.16, 22.546], [-10.95, 0.267, 23.705], [-14.08, 0.466, 23.527], [-3.005, 3.317, 23.56], [-6.179, 3.074, 23.694], [-9.142, 2.672, 22.865], [-12.151, 3.13, 23.408], [-15.352, 3.298, 23.49], [-3.511, 3.226, 26.591], [-6.608, 3.226, 26.591], [-9.704, 3.226, 26.591], [-12.801, 3.226, 26.591], [-15.898, 3.226, 26.591], [-4.285, 0.419, 26.591], [-7.382, 0.419, 26.591], [-10.479, 0.419, 26.591], [-13.576, 0.419, 26.591], [-16.672, 0.419, 26.591], [-1.962, 0.419, 29.525], [-5.059, 0.419, 29.525], [-8.156, 0.419, 29.525], [-11.253, 0.419, 29.525], [-14.35, 0.419, 29.525], [-2.737, 3.227, 29.525], [-5.834, 3.227, 29.525], [-8.93, 3.227, 29.525], [-12.027, 3.227, 29.525], [-15.124, 3.227, 29.525]]}, "structure_relaxed_by_DFT": {"cell_angstrom": [[0.0, 5.614, 0.0], [-15.484, 0.0, 0.0], [0.0, 0.0, 35.025]], "elements": ["Si", "Si", "Si", "Si", "N", "N", "N", "N", "N", "N", "N", "N", "N", "N", "Si", "Si", "Si", "Si", "Si", "Si", "Si", "Si", "N", "N", "N", "N", "N", "N", "N", "N", "N", "N", "N", "N", "Si", "Si", "Si", "Si", "Si", "Si", "Si", "Si", "N", "N", "N", "N", "N", "N", "N", "N", "N", "N", "Si", "Si", "Si", "Si", "Si", "Si", "Si", "Si", "N", "N", "N", "N", "N", "N", "N", "N", "N", "N", "Si", "Si", "Si", "Si", "Si", "Si", "Si", "Si", "N", "N", "N", "N", "N", "N", "N", "N", "N", "N", "N", "N", "Si", "Si", "Si", "Si", "Si", "Si", "Si", "Si", "N", "N", "N", "N", "N", "N", "N", "N", "N", "N", "Si", "Si", "Si", "Si", "Sn", "Sn", "Sn", "Sn", "Sn", "Sn", "Sn", "Sn", "Sn", "Sn", "Sn", "Sn", "Sn", "Sn", "Sn", "Sn", "Sn", "Sn", "Sn", "Sn", "Sn", "Sn", "Sn", "Sn", "Sn", "Sn", "Sn", "Sn", "Sn", "Sn", "Sn", "Sn", "Sn", "Sn", "Sn", "Sn", "Sn", "Sn", "Sn", "Sn"], "positions_angstrom": [[-2.397, 2.64, 6.534], [-10.139, 2.64, 6.534], [-4.316, 4.49, 6.71], [-12.058, 4.49, 6.71], [-6.486, 2.674, 5.5], [-14.228, 2.674, 5.5], [-5.366, 0.078, 5.989], [-13.108, 0.078, 5.989], [-3.924, 2.968, 5.928], [-11.666, 2.968, 5.928], [-1.309, 1.409, 6.053], [-9.051, 1.409, 6.053], [-1.311, 3.94, 6.152], [-9.053, 3.94, 6.152], [-0.106, 2.694, 6.346], [-7.848, 2.694, 6.346], [-1.415, 5.501, 6.854], [-9.157, 5.501, 6.854], [-6.213, 0.022, 7.577], [-13.955, 0.022, 7.577], [-5.227, 1.82, 6.013], [-12.969, 1.82, 6.013], [-3.04, 5.444, 7.486], [-10.782, 5.444, 7.486], [-5.354, 4.26, 8.086], [-13.096, 4.26, 8.086], [-0.1, 5.583, 8.052], [-7.843, 5.583, 8.052], [-15.394, 2.735, 8.14], [-7.652, 2.735, 8.14], [-5.274, 1.491, 8.033], [-13.016, 1.491, 8.033], [-2.644, 2.432, 8.268], [-10.386, 2.432, 8.268], [-3.626, 1.061, 8.594], [-11.368, 1.061, 8.594], [-6.079, 2.876, 8.725], [-13.822, 2.876, 8.725], [-1.23, 2.677, 9.21], [-8.972, 2.677, 9.21], [-0.337, 5.523, 9.775], [-8.079, 5.523, 9.775], [-1.194, 1.302, 10.279], [-8.936, 1.302, 10.279], [-1.208, 4.09, 10.213], [-8.95, 4.09, 10.213], [-3.872, 0.802, 10.279], [-11.614, 0.802, 10.279], [-6.017, 2.644, 10.432], [-13.76, 2.644, 10.432], [-6.566, 5.425, 10.652], [-14.308, 5.425, 10.652], [-5.442, 1.1, 10.974], [-13.184, 1.1, 10.974], [-2.522, 1.1, 11.358], [-10.264, 1.1, 11.358], [-6.393, 3.907, 11.523], [-14.135, 3.907, 11.523], [-1.586, 3.881, 11.901], [-9.331, 3.884, 11.898], [-2.735, 2.612, 12.211], [-10.478, 2.617, 12.203], [-2.214, 5.408, 12.452], [-9.957, 5.414, 12.446], [-15.49, 3.588, 12.551], [-7.75, 3.593, 12.548], [-5.085, 1.317, 12.655], [-12.827, 1.32, 12.657], [-5.124, 4.118, 12.692], [-12.862, 4.129, 12.682], [-4.205, 2.737, 13.154], [-11.951, 2.747, 13.142], [-5.192, 5.546, 13.657], [-12.931, 5.549, 13.665], [-2.246, 5.527, 14.176], [-9.989, 5.565, 14.163], [-7.545, 3.92, 14.233], [-15.292, 3.904, 14.242], [-6.74, 5.461, 14.429], [-14.476, 5.444, 14.431], [-1.454, 4.098, 14.757], [-9.185, 4.15, 14.748], [-3.864, 5.569, 14.743], [-11.594, 5.594, 14.754], [-3.931, 2.755, 14.893], [-11.678, 2.807, 14.87], [-1.423, 1.313, 14.73], [-9.189, 1.368, 14.706], [-6.765, 2.653, 15.14], [-14.512, 2.655, 15.168], [-7.574, 1.124, 15.238], [-15.286, 1.097, 15.275], [-2.257, 2.699, 15.394], [-10.012, 2.766, 15.367], [-5.281, 2.759, 16.051], [-13.011, 2.835, 16.05], [-4.116, 5.539, 16.436], [-11.828, 5.621, 16.454], [-5.153, 1.237, 16.944], [-12.865, 1.324, 16.904], [-5.283, 4.303, 16.892], [-12.988, 4.375, 16.918], [0.015, 0.529, 16.926], [-7.769, 0.601, 16.888], [-2.098, 2.41, 17.086], [-9.834, 2.588, 17.061], [-2.711, 5.308, 17.334], [-10.451, 5.514, 17.442], [-1.526, 0.876, 17.638], [-9.254, 1.089, 17.644], [-6.309, 5.635, 17.554], [-13.96, 5.745, 17.615], [-2.672, 3.661, 18.639], [-4.79, 3.201, 20.781], [-8.354, 1.812, 20.148], [-12.494, 3.176, 20.399], [-15.594, 3.453, 20.503], [-3.982, 0.425, 20.984], [-7.198, -0.998, 19.837], [-10.144, -1.739, 18.685], [-13.578, 0.347, 20.234], [-16.596, 0.704, 20.249], [-1.802, 0.484, 23.409], [-5.164, 0.248, 23.634], [-8.047, -0.082, 22.661], [-11.106, 0.27, 23.554], [-14.142, 0.453, 23.312], [-2.948, 3.293, 23.288], [-6.124, 3.003, 23.494], [-9.114, 2.742, 22.957], [-12.146, 3.116, 23.298], [-15.324, 3.263, 23.406], [-3.418, 3.181, 26.412], [-6.515, 3.181, 26.412], [-9.612, 3.181, 26.412], [-12.709, 3.181, 26.412], [-15.806, 3.181, 26.412], [-4.193, 0.374, 26.412], [-7.29, 0.374, 26.412], [-10.386, 0.374, 26.412], [-13.483, 0.374, 26.412], [-16.58, 0.374, 26.412], [-1.87, 0.374, 29.346], [-4.967, 0.374, 29.346], [-8.064, 0.374, 29.346], [-11.161, 0.374, 29.346], [-14.257, 0.374, 29.346], [-2.644, 3.181, 29.346], [-5.741, 3.181, 29.346], [-8.838, 3.181, 29.346], [-11.935, 3.181, 29.346], [-15.032, 3.181, 29.346]]}, "notes_on_the_results": {"warnings": ["The first layer's atoms have moved sideways against one another by 1.0 Å in rms, so that layer has turned or rearranged under the rest of the film, and the results are for that structure.", "The first layer has been pulled out of shape. For 2 of its 10 Sn, the nearest atom of the film's other layers is 4.54 to 4.67 Å away, against 3.03 Å as it was laid. Parting the film just behind that layer wasn't calculated.", "The film lies on a reconstruction that, when bare, is 0.28 J/m² above the other. The work to part assumes that the face has time to rebuild as it's bared, and would be 1.64 J/m² if it hadn't. A film that is laid cold may stay on the lower reconstruction, where it takes 0.65 J/m² to part.", "The face's reconstructions come from short searches, so the film or the bare face may prefer yet another.", "In every placing that PET-MAD tried, some atom left its layer, so this interface is not abrupt.", "To fit the cell, the film's area is changed by over 5%, and the work to part is that strained film's."], "why_null": "work_to_part_by_PET_MAD_J_per_m2 and given_back_as_sides_relax_J_per_m2 weren't calculated for the slabs that give the work to part. Values of work_of_adhesion_J_per_m2 and contact_angle_degrees that aren't known to be sound are left out."}, "run_times": ["search of a film's placings with PET-MAD (152 atoms): 164 s on 16 vCPUs (Intel Xeon).", "r²SCAN+rVV10 relaxation of a slab, 6 runs (40 to 152 atoms): 107 to 876 s each on 16 vCPUs (AMD EPYC).", "r²SCAN+rVV10 single point of a bare slab, 2 runs (112 atoms): 37 to 117 s each on 16 vCPUs (AMD EPYC, Intel Xeon).", "r²SCAN+rVV10 single point of a bare film in the DFT code, 2 runs (40 atoms): 24 to 28 s each on 16 vCPUs (AMD EPYC).", "r²SCAN+rVV10 single point of a joined cell, 2 runs (152 atoms): 79 to 83 s each on 16 vCPUs (AMD EPYC).", "r²SCAN+rVV10 single point of a crystal (28 atoms): 23 s on 16 vCPUs (Intel Xeon).", "HSE06 single point of a crystal (28 atoms): 81 s on 16 vCPUs (Intel Xeon).", "search of a film's placings with PET-MAD (152 atoms): 104 s on 16 vCPUs (AMD EPYC).", "r²SCAN+rVV10 relaxation of a joined cell (152 atoms): 1,671 s on 16 vCPUs (Intel Xeon).", "r²SCAN+rVV10 relaxation of a bare slab, 2 runs (112 atoms): 99 to 409 s each on 16 vCPUs (AMD EPYC, Intel Xeon).", "r²SCAN+rVV10 relaxation of a bare film in the DFT code, 2 runs (40 atoms): 150 to 1,131 s each on 16 vCPUs (Intel Xeon)."]}